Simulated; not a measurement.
{"formula": "Sr2ZnBiP", "space_group": "P2_1/m", "property": "point defect", "of": {"defect": "La on Sr's site", "site": ["Sr", "2e", 0.2259, 0.25, 0.9733]}, "method": {"name": "DD-RSH-CAM supercell at one k-point, with the atoms held where r²SCAN+rVV10 left them after a search in PBEsol, and corrected for its size", "program": "VASP 6.6.1, with our DFT code for the band gap and the permittivities, and pydefect 0.10.1 for the correction", "known_error": "Seventeen donors' levels were 0.19 eV from measured ones on average, but the six deeper than 0.1 eV were 0.4 off and the worst 1.7."}, "notes": ["Charges from +1 to −1 were calculated, in a supercell of 50 atoms whose images lie 11.2 Å apart. There, at one mean-value k-point, away from Γ, VASP relaxed eleven defect structures with PBEsol, and then, with r²SCAN+rVV10, the best at each charge that the defect held. A relaxation stops, often at its first step in the second functional, once it is predicted to gain under 4 meV more in the first or 8 meV in the second, and that gain is counted. One that runs out of steps may have up to 50 meV left. The size correction (after Kumagai and Oba) uses a static permittivity of 13 to 20 by axis. Of two sites it is on the one that is lowest at a charge of +1, by 0.24 eV in PBEsol. Its other charges were started only there, and on another site its levels may differ.", "Only the nearest neighbours are listed, so longer bonds may be left out.", "The remaining notes are on the crystal's structure and ground state.", "Without spin–orbit coupling, the gap in r²SCAN+rVV10 of a compound of Pb, Bi or Po can be far wider than the real one, as it is in PbTe and Bi₂Te₃.", "With spin–orbit coupling a gap in r²SCAN+rVV10 is usually too narrow, so it needn't be nearer the real one than the gap without."], "caution": "Some of these results are doubtful; see the notes after them.", "structure": {"cell": {"a": 7.585, "b": 4.484, "c": 9.378, "beta": 106.74}, "sites": [["Sr", "2e", 0.1946, 0.25, 0.3932], ["Sr", "2e", 0.2259, 0.25, 0.9733], ["Zn", "2e", 0.5191, 0.25, 0.74], ["Bi", "2e", 0.6938, 0.25, 0.3014], ["P", "2e", 0.8286, 0.25, 0.8235]], "relaxed_in": "r²SCAN+rVV10", "starting_structure": "a calculated one from the Alexandria database"}, "values": {"host_band_gap_eV": 0.92, "stable_charges": [1, 0], "transition_levels": [{"charges": "+1/0", "above_valence_band_eV": null, "below_conduction_band_eV": null}]}, "ground_state": {"method": "r²SCAN+rVV10", "program": "our DFT code", "energy_above_hull_meV_per_atom": 3, "magnetic_order": "none"}, "notes_on_the_results": {"notes": ["VASP then ran DD-RSH-CAM on three of the defect's structures and on the perfect cell, with the atoms held. Those are the states that were stable in r²SCAN or might become so, with any other spin that lay lowest in PBEsol but that neither of the two could hold, and the hybrid hasn't tested any other charge. The valence-band top is the perfect cell's highest level, moved by r²SCAN's step from its k-point to the true top, and the gap of 0.9 eV is DD-RSH-CAM's by our DFT code. These values leave out spin–orbit coupling, which narrows the ground state's gap by 0.14 eV. DD-RSH-CAM's share of exact exchange falls from 100% at short range to 10% at long range, which is the inverse of the crystal's electronic permittivity, and is half way between at 0.4 Å.", "A carrier is widely spread in the hybrid. In so small a cell its exchange with itself and the size correction then make its level too deep, so that isn't settled.", "A charge of −1 isn't counted, since its last carriers are probably the band's own, which only so small a cell holds near the defect.", "As the Fermi level rises through the gap, the defect's charge seems to go from +1 to 0, then −1. (+1/0) isn't settled, and came out 0.65 eV above the valence-band top and 0.27 eV below the conduction-band bottom. (0/−1) isn't settled, and came out 0.85 eV above the valence-band top and 0.07 eV below the conduction-band bottom.", "Counting from the valence-band top, the study from r²SCAN+rVV10's energies, in HSE06's gap of 0.8 eV, has (+1/0) at 0.65 eV. That puts (+1/0) 0.19 eV below HSE06's conduction-band bottom.", "At a charge of +1, it has 3 P at 2.80 to 2.94 Å, 1 Zn at 3.59 Å and 3 Bi at 3.59 to 4.00 Å, where Sr had 3 P at 2.94 to 3.05 Å, 1 Zn at 3.54 Å and 3 Bi at 3.60 to 3.97 Å. At a charge of 0, with one unpaired electron, it has 3 P at 2.81 to 2.92 Å, 1 Zn at 3.52 Å and 3 Bi at 3.56 to 3.98 Å, where Sr had 3 P at 2.94 to 3.05 Å, 1 Zn at 3.54 Å and 3 Bi at 3.60 to 3.97 Å. At a charge of −1, it has 3 P at 2.83 to 2.94 Å, 1 Zn at 3.47 Å and 3 Bi at 3.58 to 3.99 Å, where Sr had 3 P at 2.94 to 3.05 Å, 1 Zn at 3.54 Å and 3 Bi at 3.60 to 3.97 Å.", "At a charge of 0 and −1 a carrier has a wide orbital, which in so small a cell gains up to 0.16 eV too much by exchange with itself, so it may be bound that much less.", "Where La has a partly filled d or f shell, its levels are less sure, since its structures and spins come from semilocal functionals, and a hybrid too can misplace such a shell. At a charge of −1 the extra electrons spread widely from each of the search's usual starting structures that settled in PBEsol, whose conduction band lies too low. So four distorted starting structures were relaxed again at a k-point where that band lies 0.33 eV higher. None gave a settled structure with those electrons localised in the gap. A DX centre isn't ruled out."]}, "run_times": {"this_property": ["Our DFT code, r²SCAN DFPT permittivity and Born charges with their ground state (10 atoms, 120 k-points, further k-points of its own for the field's response): 2.2 min on 16 vCPUs (AMD EPYC).", "Our DFT code, RPA@r²SCAN dielectric matrix at one q-point with its ground state (10 atoms, 2 k-points, 1,274 empty bands, 150 eV screening cutoff): 39 s on 16 vCPUs (Intel Xeon).", "Our DFT code, DD-RSH-CAM single point (10 atoms, 50 k-points): 1.8 min on 16 vCPUs (Intel Xeon).", "Our DFT code, DD-RSH-CAM's screened stand-in single point with band energies (10 atoms, 50 k-points, bands at 1 k-point): 3.1 min on 16 vCPUs (Intel Xeon).", "Our DFT code, r²SCAN single point, 2 runs (10 atoms): 10 s (36 k-points) and 22 s (120 k-points) on 4 vCPUs (AMD EPYC).", "Our DFT code, r²SCAN single point with band energies (10 atoms, 72 k-points, bands at 134 k-points): 13 s on 16 vCPUs (AMD EPYC).", "Our DFT code, r²SCAN single point with band energies, 2 runs (10 atoms, 72 k-points): 16 s (bands at 16 k-points) and 16 s (bands at 15 k-points) on 4 vCPUs (AMD EPYC).", "Our DFT code, HSE06 single point with band energies (10 atoms, 50 k-points, bands at 1 k-point): 1.7 min on 16 vCPUs (AMD EPYC).", "Our DFT code, r²SCAN single point with band energies (10 atoms, 72 k-points, bands at 4 k-points): 19 s on 4 vCPUs (Intel Xeon).", "Our DFT code, r²SCAN DFPT Γ-point phonons, permittivity and Born charges with their ground state (10 atoms, 120 k-points, further k-points of its own for the field's response): 1.9 min on 16 vCPUs (AMD EPYC).", "pydefect, finite-size charge corrections, 13 runs: 2 to 3 s each on 4 vCPUs, summing to 27 s.", "Its runs, timed or not, include those on the perfect crystal, and the semilocal search for the defect's structures."]}}